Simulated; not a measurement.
{"material": "amorphous SiO₂/largely crystalline HfO₂ with an oxide layer of 50% Mo and 50% Pr", "family": "dipole layers between amorphous silica and largely crystalline hafnia", "design": {"dopant": "Pr", "codopant": "Mo", "share": 50}, "added_cations_1e14_per_cm2": {"Mo": 3.63, "Pr": 3.63}, "method": "Learned potentials made this structure. NEP89 quenched the two films, and PET-MAD relaxed them, and then, with every mass set to 25 u, melted the middle of the stack at 5000 K, held it at 3200 K for 4.5 ps, cooled it to 1400 K in 9 ps and then to 100 K, and relaxed it. r²SCAN in our DFT code at 500 eV (PAW, Γ point, dipole correction) then relaxed it for up to 12 steps, towards 0.12 eV/Å. Atoms tagged 0 stayed where the potentials put them, and those tagged 2 moved as one body. The undoped stacks' and crystalline oxides' values were calculated beforehand in our DFT code, with the same PAW files. A threshold shift is the vacuum step of a blank, which is the same stack with a layer of HfO₂, less this stack's. The learned potential is poor for open 4f shells, so it melted La in place of Pr, and only the DFT relaxation tells the two apart. There Pr is trivalent, with its 4f electrons held in the core, so their levels are left out of the gap.", "check_against_measurements": "This method missed its check: for six elements, differences between mean shifts were 0.32 V off, where 0.25 was allowed and predicting no change gives 0.44. That supports a large change's direction, and not its size. The other quantities are unchecked. No measured shift was compared for Mo. No measured shift was compared for Pr.", "limits": "There is no silicon channel, gate metal or fixed charge, and the layer was put at the interface by hand. The potentials have no explicit long-range electrostatics. PET-MAD's energies favour large dipoles more than r²SCAN's do, so it probably exaggerates differences between layers. The slab's free faces can set its gap. The melt's height is fixed by an assumed volume for each oxide, which the added thickness mostly repeats.", "note": "This is one small glass. Its step scatters from glass to glass by 0.6 to 1.2 V, depending on the layer, so only the mean of many is a prediction. A state's shares are as our DFT code divides it among the atoms, and another division would give other shares.", "caution": "Some of these results are doubtful; see the notes after them.", "zero_of_the_shifts": "The blank only adds HfO₂ to HfO₂, which should shift nothing, yet its vacuum step lies 0.26 ± 0.05 V from that of the stack with no layer, for an unknown cause. So the zero of these shifts is unsure by about that much, and those from the blank were mostly more negative than the measured ones.", "threshold_shift_of_all_cells_V": {"mean": -0.447, "standard_error": 0.077, "cells": 127, "mean_from_the_stack_with_no_layer": -0.185}, "r2SCAN": {"vacuum_step_hafnia_less_silica_eV": -1.556, "slab_gap_eV": 2.517, "highest_filled_state_shares": {"O": 0.96, "Si": 0.0, "Hf": 0.01, "Pr": 0.03, "Mo": 0.0}, "lowest_empty_state_shares": {"O": 0.36, "Si": 0.0, "Hf": 0.05, "Pr": 0.01, "Mo": 0.58}, "threshold_shift_V": 0.095, "largest_force_left_eV_per_angstrom": 0.076, "dopants": {"Mo": {"effective_coordination_number": 4.28, "oxygen_bond_angstrom": 1.805, "share_of_its_oxygens_on_Si": 0.17, "share_of_its_oxygens_on_Hf": 0.39}, "Pr": {"effective_coordination_number": 6.37, "oxygen_bond_angstrom": 2.473, "share_of_its_oxygens_on_Si": 0.0, "share_of_its_oxygens_on_Hf": 0.71}}, "Si_O_Si_bridges": 46, "oxygens_on_one_Si": 4, "O_O_bonds": 0}, "structure_from_the_learned_potentials": {"cell_angstrom": [10.5, 10.5, 30.0], "elements": "O Si O O O O O O O O O O O Si Si Si O O Si Si O O O O Si Si O Si Si O Si O Si O O O O Si O Si Si O O O Si O O O O O Si O O O O O O O Si O Si O Si O O Si Si Si Si O O O Hf O O Hf Hf O O O O O O O O O O O O Hf O O O Hf O Hf O O O O O O Hf O Hf O O Hf Hf Hf O O Hf O O O Hf Hf O O O O Hf O Hf Hf O Hf O Hf O Hf O O Hf Hf O O O Hf O O O Hf Pr Pr Mo O O Mo O O O O O O O O Pr O O O Mo O O Pr O O O Mo", "tags": "01100111000100001100110111110001100100111000001010010110000111100011001111121122222111212221111211212221112211212222112211212122112221122211121211111111111111111111111111", "positions_angstrom": [[9.02, 7.674, 6.036], [8.788, 8.749, 11.958], [3.436, 7.235, 10.591], [6.569, 7.898, 8.646], [5.704, 0.952, 7.688], [2.254, 8.868, 12.299], [7.483, 5.9, 12.734], [2.557, 1.903, 9.516], [7.184, 9.766, 6.098], [5.627, 4.313, 5.47], [6.888, 3.154, 7.355], [1.358, 3.607, 11.332], [9.786, 10.264, 5.996], [10.114, 6.482, 6.374], [3.222, 9.884, 6.316], [6.782, 3.162, 5.726], [10.04, 5.195, 12.578], [9.116, 5.952, 14.978], [4.653, 4.762, 6.736], [9.652, 3.538, 6.01], [5.899, 6.01, 10.487], [0.066, 7.264, 17.299], [3.261, 10.345, 7.868], [5.785, 2.565, 9.711], [6.236, 5.284, 11.922], [2.433, 6.268, 9.764], [1.742, 10.008, 10.176], [8.962, 6.122, 13.395], [9.175, 4.836, 8.632], [6.327, 1.685, 5.236], [5.993, 0.391, 6.164], [6.961, 10.145, 9.954], [1.21, 9.936, 11.7], [0.166, 2.249, 5.869], [3.303, 5.57, 6.311], [1.058, 6.168, 10.632], [5.41, 5.811, 7.702], [2.508, 6.942, 6.728], [4.805, 9.405, 11.266], [5.493, 2.572, 11.286], [7.701, 8.861, 9.298], [2.224, 7.022, 8.321], [3.272, 8.268, 6.236], [9.987, 6.098, 7.966], [8.67, 9.215, 6.526], [1.891, 0.118, 5.695], [8.471, 8.077, 10.506], [4.352, 3.371, 7.572], [5.9, 1.152, 11.91], [10.084, 5.055, 5.564], [0.534, 0.724, 6.398], [9.73, 4.38, 10.066], [1.067, 7.062, 6.017], [10.118, 9.665, 11.756], [4.362, 7.721, 13.089], [8.748, 9.251, 8.148], [8.274, 3.358, 5.155], [9.363, 3.619, 7.594], [5.638, 2.512, 8.161], [3.928, 2.964, 11.451], [6.24, 10.159, 11.42], [4.5, 5.056, 15.772], [0.29, 4.841, 11.193], [4.597, 10.316, 5.596], [0.81, 0.624, 8.028], [6.348, 6.304, 8.901], [2.687, 3.26, 10.435], [3.701, 8.316, 11.772], [2.168, 0.381, 8.918], [7.698, 5.417, 8.896], [7.406, 9.524, 12.397], [2.949, 4.699, 9.629], [9.093, 5.653, 16.985], [5.688, 6.245, 19.085], [7.301, 9.046, 21.124], [2.049, 0.68, 24.413], [2.012, 10.185, 20.673], [2.653, 6.493, 14.704], [3.798, 7.079, 24.844], [3.798, 9.886, 24.785], [7.297, 9.888, 24.793], [7.3, 1.829, 24.843], [3.799, 4.637, 24.79], [1.984, 6.231, 19.119], [8.396, 1.134, 19.682], [0.286, 3.567, 21.049], [9.039, 4.683, 22.837], [6.925, 10.215, 16.368], [9.048, 7.405, 23.029], [9.048, 0.683, 24.415], [5.547, 9.931, 22.831], [3.835, 3.477, 21.17], [3.73, 0.765, 20.953], [5.395, 10.031, 20.779], [0.32, 8.751, 21.132], [2.049, 5.931, 24.417], [7.09, 2.075, 17.46], [7.317, 6.144, 20.983], [9.038, 9.932, 22.831], [5.893, 1.256, 19.886], [7.297, 4.639, 24.798], [5.548, 4.683, 22.836], [5.55, 0.682, 24.417], [4.206, 10.126, 15.516], [5.615, 4.894, 20.74], [7.267, 3.544, 21.189], [3.799, 1.827, 24.843], [0.3, 3.268, 23.317], [7.333, 7.581, 19.483], [0.292, 7.433, 19.391], [2.046, 4.679, 22.835], [2.412, 3.624, 18.98], [3.801, 8.517, 23.314], [2.05, 2.152, 23.025], [5.549, 7.404, 23.032], [2.046, 9.928, 22.83], [2.031, 4.797, 20.664], [9.058, 4.872, 20.745], [0.297, 9.887, 24.783], [0.3, 7.079, 24.843], [3.754, 8.744, 21.171], [4.918, 5.28, 12.917], [0.299, 8.516, 23.313], [8.66, 3.65, 19.083], [7.299, 3.272, 23.32], [9.214, 10.114, 20.742], [7.3, 7.081, 24.845], [3.8, 3.268, 23.317], [9.029, 6.219, 19.125], [3.797, 7.425, 19.418], [0.301, 1.828, 24.842], [9.048, 5.933, 24.42], [5.551, 2.155, 23.031], [9.075, 8.82, 19.179], [5.846, 6.193, 16.998], [5.55, 5.932, 24.421], [9.049, 2.156, 23.029], [0.298, 4.637, 24.788], [3.827, 5.979, 20.842], [3.893, 2.191, 19.462], [0.324, 0.776, 20.706], [2.049, 7.402, 23.027], [5.63, 7.259, 15.238], [7.298, 8.522, 23.317], [2.399, 10.106, 17.068], [9.087, 9.302, 16.579], [7.21, 2.478, 19.099], [0.081, 4.352, 17.193], [0.056, 0.238, 17.456], [5.466, 0.728, 16.119], [7.273, 4.87, 16.924], [4.396, 1.313, 17.573], [5.496, 8.753, 19.247], [5.695, 1.91, 14.934], [2.258, 0.968, 18.992], [1.333, 0.778, 12.65], [1.655, 1.705, 15.527], [3.853, 7.068, 17.45], [2.151, 5.426, 16.88], [2.086, 8.783, 19.136], [9.518, 1.008, 14.618], [9.229, 7.711, 13.101], [0.7, 0.734, 14.43], [0.901, 9.6, 15.064], [7.479, 7.457, 17.406], [0.232, 2.246, 18.66], [6.506, 3.698, 11.818], [0.287, 6.052, 20.907], [5.582, 3.583, 19.133], [4.372, 6.318, 14.365]]}, "structure_after_r2SCAN": {"cell_angstrom": [10.5, 10.5, 30.0], "elements": "O Si O O O O O O O O O O O Si Si Si O O Si Si O O O O Si Si O Si Si O Si O Si O O O O Si O Si Si O O O Si O O O O O Si O O O O O O O Si O Si O Si O O Si Si Si Si O O O Hf O O Hf Hf O O O O O O O O O O O O Hf O O O Hf O Hf O O O O O O Hf O Hf O O Hf Hf Hf O O Hf O O O Hf Hf O O O O Hf O Hf Hf O Hf O Hf O Hf O O Hf Hf O O O Hf O O O Hf Pr Pr Mo O O Mo O O O O O O O O Pr O O O Mo O O Pr O O O Mo", "tags": "01100111000100001100110111110001100100111000001010010110000111100011001111121122222111212221111211212221112211212222112211212122112221122211121211111111111111111111111111", "positions_angstrom": [[9.02, 7.674, 6.036], [8.814, 8.748, 11.947], [3.466, 7.208, 10.576], [6.569, 7.898, 8.646], [5.704, 0.952, 7.688], [2.274, 8.817, 12.276], [7.506, 5.884, 12.695], [2.571, 1.898, 9.51], [7.184, 9.766, 6.098], [5.627, 4.313, 5.47], [6.888, 3.154, 7.355], [1.378, 3.599, 11.322], [9.786, 10.264, 5.996], [10.114, 6.482, 6.374], [3.222, 9.884, 6.316], [6.782, 3.162, 5.726], [10.064, 5.178, 12.556], [9.15, 5.909, 14.929], [4.653, 4.762, 6.736], [9.652, 3.538, 6.01], [5.904, 5.993, 10.478], [0.231, 7.128, 17.188], [3.261, 10.345, 7.868], [5.784, 2.548, 9.706], [6.273, 5.244, 11.887], [2.447, 6.258, 9.756], [1.757, 9.998, 10.17], [8.984, 6.104, 13.358], [9.175, 4.836, 8.632], [6.327, 1.685, 5.236], [5.993, 0.391, 6.164], [6.965, 10.141, 9.952], [1.245, 9.911, 11.696], [0.166, 2.249, 5.869], [3.303, 5.57, 6.311], [1.073, 6.156, 10.617], [5.41, 5.811, 7.702], [2.508, 6.942, 6.728], [4.83, 9.368, 11.275], [5.508, 2.556, 11.283], [7.703, 8.86, 9.297], [2.224, 7.022, 8.321], [3.272, 8.268, 6.236], [9.987, 6.098, 7.966], [8.67, 9.215, 6.526], [1.891, 0.118, 5.695], [8.489, 8.079, 10.496], [4.352, 3.371, 7.572], [5.888, 1.131, 11.903], [10.084, 5.055, 5.564], [0.534, 0.724, 6.398], [9.742, 4.371, 10.056], [1.067, 7.062, 6.017], [10.151, 9.656, 11.769], [4.392, 7.668, 13.08], [8.748, 9.251, 8.148], [8.274, 3.358, 5.155], [9.363, 3.619, 7.594], [5.638, 2.512, 8.161], [3.946, 2.958, 11.444], [6.251, 10.144, 11.421], [4.574, 4.953, 15.728], [0.31, 4.828, 11.175], [4.597, 10.316, 5.596], [0.81, 0.624, 8.028], [6.348, 6.304, 8.901], [2.705, 3.254, 10.427], [3.728, 8.275, 11.771], [2.168, 0.381, 8.918], [7.698, 5.417, 8.896], [7.435, 9.524, 12.386], [2.962, 4.69, 9.614], [9.208, 5.508, 16.911], [5.829, 6.142, 18.969], [7.471, 8.939, 20.988], [2.213, 0.567, 24.277], [2.174, 10.086, 20.536], [2.695, 6.356, 14.649], [3.962, 6.966, 24.708], [3.962, 9.773, 24.649], [7.46, 9.775, 24.657], [7.464, 1.716, 24.707], [3.962, 4.524, 24.654], [2.151, 6.136, 19.019], [8.584, 1.05, 19.568], [0.449, 3.453, 20.907], [9.202, 4.57, 22.701], [7.162, 10.074, 16.26], [9.211, 7.291, 22.893], [9.211, 0.569, 24.279], [5.711, 9.818, 22.695], [3.994, 3.368, 21.04], [3.9, 0.651, 20.829], [5.565, 9.925, 20.648], [0.48, 8.639, 20.992], [2.212, 5.818, 24.281], [7.215, 1.922, 17.376], [7.474, 6.035, 20.857], [9.201, 9.819, 22.695], [6.078, 1.16, 19.806], [7.46, 4.526, 24.662], [5.711, 4.57, 22.7], [5.713, 0.568, 24.28], [4.429, 9.97, 15.443], [5.769, 4.79, 20.61], [7.435, 3.427, 21.048], [3.962, 1.714, 24.707], [0.463, 3.154, 23.181], [7.488, 7.472, 19.354], [0.458, 7.324, 19.27], [2.21, 4.566, 22.698], [2.585, 3.531, 18.838], [3.964, 8.404, 23.178], [2.213, 2.039, 22.889], [5.712, 7.291, 22.895], [2.21, 9.814, 22.694], [2.201, 4.684, 20.531], [9.224, 4.76, 20.615], [0.46, 9.773, 24.646], [0.463, 6.966, 24.707], [3.917, 8.636, 21.038], [4.931, 5.199, 12.852], [0.463, 8.403, 23.177], [8.826, 3.557, 18.935], [7.462, 3.159, 23.184], [9.38, 10.01, 20.602], [7.464, 6.967, 24.709], [3.963, 3.155, 23.181], [9.189, 6.118, 19.023], [3.958, 7.326, 19.298], [0.464, 1.714, 24.706], [9.211, 5.82, 24.284], [5.714, 2.041, 22.895], [9.236, 8.717, 19.033], [5.978, 6.073, 16.875], [5.713, 5.819, 24.285], [9.212, 2.043, 22.893], [0.461, 4.524, 24.652], [3.989, 5.871, 20.727], [4.062, 2.074, 19.337], [0.487, 0.664, 20.598], [2.212, 7.288, 22.891], [5.771, 7.101, 15.118], [7.462, 8.408, 23.181], [2.585, 10.035, 16.968], [9.313, 9.143, 16.492], [7.377, 2.379, 18.999], [0.215, 4.223, 17.081], [0.236, 0.128, 17.402], [5.687, 0.569, 16.05], [7.388, 4.733, 16.833], [4.582, 1.138, 17.498], [5.665, 8.657, 19.114], [5.897, 1.745, 14.858], [2.42, 0.884, 18.889], [1.427, 0.751, 12.633], [1.866, 1.622, 15.516], [3.996, 7.009, 17.333], [2.281, 5.323, 16.794], [2.251, 8.69, 18.99], [9.683, 1.036, 14.636], [9.244, 7.694, 13.08], [0.844, 0.696, 14.431], [1.028, 9.532, 15.01], [7.643, 7.318, 17.292], [0.402, 2.149, 18.552], [6.56, 3.662, 11.785], [0.448, 5.943, 20.788], [5.744, 3.477, 19.009], [4.423, 6.221, 14.302]]}, "notes_on_the_results": {"known_limit": "Where our DFT code holds a lanthanide's 4f shell in the core, it uses pslibrary's PAW files with an added f projector. That projector was set by agreement with VASP, so a repeat in VASP isn't wholly independent. "}, "run_times": ["melt and quench of 2 cells with the learned potential PET-MAD, 64 runs (170 atoms): 4,188 to 8,327 s each on 4 vCPUs (AMD EPYC).", "r²SCAN relaxation in our DFT code, 128 runs (170 atoms): 178 to 1,289 s each on 16 vCPUs (AMD EPYC, Intel Xeon).", "HSE06 single point in our DFT code, 4 runs (170 atoms): 519 to 1,327 s each on 16 vCPUs (AMD EPYC, Intel Xeon)."]}